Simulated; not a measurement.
{"formula": "GeAsSe", "space_group": "C2/m", "property": "Bader charges", "method": {"name": "r²SCAN+rVV10, with Bader's analysis of the density", "program": "our DFT code", "known_error": "In our tests on over 100 crystals, our DFT code's and VASP's mean charges of an element differed by 0.01 e in the median, and by about 0.3 e at most, in perchlorates, where our DFT code's match a calculation with all the electrons."}, "notes": ["A Bader charge is not an oxidation state: in a salt it's usually smaller, and in an alloy it also counts how the atoms share the space.", "Our own script averages the atoms' charges, and gives any maximum of the density on a bond between two like atoms of a non-metal or metalloid to those atoms."], "caution": "The crystal's structure or ground state is in some doubt; see the notes after the results.", "values": {"mean_charges_e": {"Ge": 0.72, "As": -0.17, "Se": -0.55}, "mean_basin_volumes_Å3": {"Ge": 17.2, "As": 27.2, "Se": 30.3}}, "structure": {"cell": {"a": 11.511, "b": 3.84, "c": 6.773, "beta": 93.78}, "sites": [["Ge", "4i", 0.0514, 0, 0.2916], ["As", "4i", 0.4003, 0, 0.9192], ["Se", "4i", 0.1454, 0, 0.6151]], "relaxed_in": "r²SCAN+rVV10", "starting_structure": "a calculated one from the Alexandria database"}, "ground_state": {"method": "r²SCAN+rVV10", "program": "our DFT code", "energy_above_hull_meV_per_atom": 59, "magnetic_order": "none"}, "notes_on_the_results": {"notes": ["The remaining notes are on the crystal's structure and ground state.", "The crystal lies 59 meV per atom above another structure of this formula, a measured one (COD 1524563) in space group Pnna.", "At its size, the gap in r²SCAN+rVV10 is typically 20 to 40% too narrow, by our tests, and can be under half the real one."]}, "run_times": {"this_property": ["Our DFT code, r²SCAN+rVV10 single point with Bader charges (6 atoms, 288 k-points): 18 s on 4 vCPUs (AMD EPYC)."]}}